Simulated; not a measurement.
{"formula": "TlPb2NpCl8", "space_group": "P2/m", "property": "relaxed structure and formation energy", "method": {"name": "r²SCAN+U (U = 1 eV on Np)", "program": "dft", "known_error": "On 18 oxides and halides of Np and Pu in our tests, each left out of the fit of its elements' energies, it missed measured formation enthalpies by 0.04 eV per atom on average, but, partly against estimated enthalpies, it put some halides 0.05 to 0.27 too low."}, "notes": ["A learned potential took the relaxation's first steps, and DFT finished it. No distortion of lower symmetry was looked for, except any that an order of spins or orbitals brings, so the crystal may be unstable against one.", "The values with spin–orbit coupling rest on a further run, with no atom moved and the spins started along c. All the others leave it out. Without spin–orbit coupling, the formation energy of a compound of Pb or Bi is probably too low.", "The hull is built from a list of measured and predicted phases of these elements, in the same method. Most of those were relaxed by a learned potential and then loosely by DFT, which in a few left the potential's cell as it was.", "The energies of the metals with a U, and of O₂, F₂ and Cl₂, each have a shift that is fitted to measured formation enthalpies.", "In our tests on halides, partly against estimated enthalpies, the method favoured trivalent Np too much, by up to 0.25 eV per atom, which bears on the energy above the hull.", "A label such as Cl1 counts that element's sites, in the structure's order.", "The formation energy is relative to hcp Tl, fcc Pb, Np's fitted energy and Cl₂'s fitted energy.", "Our list of phases has no other structure of this formula, so none was compared.", "The moments on neptunium are the spins alone, without the orbital moment, which opposes the spin and is usually as large or larger. The real moments on neptunium, and their order, may be quite different, or they may vanish.", "Neptunium has no stable isotope, so this crystal is radioactive.", "The formation energy isn't corrected for spin–orbit coupling.", "In our tests on NpO₂ and PuO₂, the gap in r²SCAN+U was 0.9 to 1.4 eV too narrow (against the measured gaps in McCleskey et al., J. Appl. Phys. 113, 013515, 2013).", "With spin–orbit coupling a gap in r²SCAN+U is usually too narrow, so it needn't be nearer the real one than the gap without.", "r²SCAN+U can choose the wrong magnetic order, or give one to a crystal that really has none."], "caution": "Some of these results are doubtful; see the notes after them.", "structure": {"cell": {"a": 6.694, "b": 8.946, "c": 6.712, "beta": 90.57}, "sites": [["Tl", "1a", 0, 0, 0], ["Pb", "2l", 0.5, 0.2461, 0.5], ["Np", "1b", 0, 0.5, 0], ["Cl", "2m", 0.2681, 0, 0.6218], ["Cl", "2n", 0.244, 0.5, 0.6659], ["Cl", "4o", 0.2484, 0.2805, 0.148]], "relaxed_in": "r²SCAN+U (U = 1 eV on Np)", "before_relaxation": {"source": "a calculated one from the Alexandria database", "space_group": "P2/m", "cell": {"a": 6.715, "b": 8.979, "c": 6.862, "beta": 90.66}, "sites": [["Tl", "1a", 0, 0, 0], ["Pb", "2l", 0.5, 0.2473, 0.5], ["Np", "1b", 0, 0.5, 0], ["Cl", "2m", 0.2764, 0, 0.632], ["Cl", "2n", 0.2501, 0.5, 0.6815], ["Cl", "4o", 0.2378, 0.2835, 0.1585]]}}, "values": {"formation_energy_eV_per_atom": -1.652, "energy_above_hull_meV_per_atom": 68, "band_gap_eV": 2.48, "gap_is_direct": false, "least_direct_gap_eV": 2.51, "density_g_per_cm3": 4.71, "volume_Å3_per_atom": 33.49, "magnetic_order": "ferromagnetic", "kind_of_order_is_decided_in_this_method": false, "net_moment_μB_per_formula_unit": 4.0, "band_gap_with_spin_orbit_eV": 1.65, "dimensions_of_bonding": 3, "is_polar": false, "nearest_neighbours_Å": {"Np–Cl": 2.75, "Pb–Cl": 2.82, "Tl–Cl": 3.12}, "neighbours": {"Tl": "6 Cl (2 at 3.12 and 4 at 3.16 Å) [TlCl₆ octahedron, angles 75 to 105°]", "Pb": "6 Cl (2 at 2.82, 2 at 2.90 and 2 at 3.06 Å) [PbCl₆ octahedron, angles 77 to 99°]", "Np": "6 Cl (4 at 2.75 and 2 at 2.79 Å) [NpCl₆ octahedron, angles 86 to 94°]", "Cl1": "2 Pb at 2.82 Å (103° apart) and 1 Tl at 3.12 Å", "Cl2": "1 Np at 2.79 Å and 2 Pb at 3.06 Å", "Cl3": "1 Np at 2.75 Å, 1 Pb at 2.90 Å and 1 Tl at 3.16 Å"}, "lowest_mixture_of_other_formulas": [{"formula": "TlPb2Cl5", "space_group": "P2_1/c", "share_of_atoms": 0.667, "formation_energy_eV_per_atom": -1.349, "structure_is_from": "the Materials Project"}, {"formula": "NpCl3", "space_group": "P6_3/m", "share_of_atoms": 0.333, "formation_energy_eV_per_atom": -2.461, "structure_is_from": "the Materials Project"}], "energy_above_that_mixture_meV_per_atom": 68}, "notes_on_the_results": {"notes": ["Through its 6 Cl, Tl shares edges with 2 Np, and corners with 8 Pb. Through its 6 Cl, Pb shares edges with 2 Pb, and corners with 4 Tl and 4 Np. Through its 6 Cl, Np shares edges with 2 Tl, and corners with 8 Pb.", "The magnetic order is undecided, since the lowest states are too close to rank with confidence.", "The gap depends on the order: in r²SCAN+U and on the same k-points, another state, with opposed spins and no net moment, has a gap that is 0.05 eV wider.", "Occupations of the f shells' natural orbitals, out of 1 for each spin, with U = 1 eV on Np: Np, majority 1.00 × 3, 0.99, 0.04 × 2, 0.01 and minority 0.04 × 2, 0.03, 0.01 × 3, 0.00. These 5f orbitals are found without spin–orbit coupling, which would mix them, so the real states are combinations of them.", "The electrons with a U may settle in several states, and this is the lowest that a search found in this cell.", "The band gap is indirect, from the zone-boundary point k = (0.5, 0.5, 0) to a point near k = (0.28, 0, −0.02). Both edges of the gap belong to the majority spin. The least direct gap within one spin lies at the zone-boundary point k = (0.5, 0, 0). Here k is in the reciprocal axes of the conventional cell."]}, "run_times": {"relaxation_and_ground_state": ["The learned potential PET-OMat, first guess at the structure, which DFT may not use (12 atoms): 14 s on 4 vCPUs (Intel Xeon).", "r²SCAN+U single point, 13 runs (spin-polarised): from 37 s (12 atoms, 16 k-points, light settings) to 3.2 min (24 atoms, 12 k-points, light settings) on 4 vCPUs (Intel Xeon), summing to 17 min.", "r²SCAN+U single point, 3 runs (24 atoms, spin-polarised): from 22 s (16 k-points, light settings) to 3.1 min (54 k-points) on 16 vCPUs (Intel Xeon), summing to 3.9 min.", "r²SCAN+U search for the lowest filling of the orbitals, 2 runs (12 atoms, 8 k-points, spin-polarised, light settings): 57 s to 3.2 min each on 4 vCPUs (Intel Xeon).", "r²SCAN+U relaxation, 4 runs (spin-polarised): from 2.5 min (12 atoms, 24 k-points, 11 steps) to 3.9 min (24 atoms, 54 k-points, 2 steps) on 16 vCPUs (Intel Xeon), summing to 13 min.", "r²SCAN+U relaxation (24 atoms, 54 k-points, spin-polarised, 2 steps): 3.9 min on 32 vCPUs (Intel Xeon).", "r²SCAN+U single point with band energies, 3 runs (12 atoms, 108 k-points, spin-polarised): from 69 s (bands at 10 k-points) to 97 s (bands at 37 k-points) on 16 vCPUs (Intel Xeon), summing to 4.2 min.", "r²SCAN+U single point with band energies (12 atoms, 16 k-points, bands at 15 k-points, spin-polarised): 64 s on 4 vCPUs (Intel Xeon).", "r²SCAN+U+SOC single point with band energies, 2 runs (12 atoms, 16 k-points): 1.8 min (bands at 15 k-points) and 12 min (with a search for the band edges over many further k-points) on 16 vCPUs (Intel Xeon).", "Together these used 13 vCPU-hours."]}}